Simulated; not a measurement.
{"formula": "Sc4InC2S", "space_group": "P-6m2", "property": "Bader charges", "method": {"name": "r²SCAN, with Bader's analysis of the density", "program": "our DFT code", "known_error": "In our tests on over 100 crystals, our DFT code's and VASP's mean charges of an element differed by 0.01 e in the median, and by about 0.3 e at most, in perchlorates, where our DFT code's match a calculation with all the electrons."}, "notes": ["Sites are numbered by element in the order of the structure's list, and are given only where an element's atoms differ by 0.05 e or more.", "A Bader charge is not an oxidation state: in a salt it's usually smaller, and in an alloy it also counts how the atoms share the space.", "Our own script averages the atoms' charges, and gives any maximum of the density on a bond between two like atoms of a non-metal or metalloid to those atoms.", "Electrons between the atoms, as in an electride, count as an atom's unless the density has a maximum there."], "structure": {"cell": {"a": 3.4, "c": 13.617}, "sites": [["Sc", "2g", 0, 0, 0.3701], ["Sc", "2h", "1/3", "2/3", 0.1908], ["In", "1a", 0, 0, 0], ["C", "2i", "2/3", "1/3", 0.2791], ["S", "1d", "1/3", "2/3", 0.5]], "relaxed_in": "r²SCAN", "starting_structure": "a calculated one from the Open Quantum Materials Database"}, "values": {"mean_charges_e": {"Sc": 1.71, "In": -1.04, "C": -2.21, "S": -1.38}, "charges_of_unlike_sites_e": {"Sc1": 1.77, "Sc2": 1.65}, "mean_basin_volumes_Å3": {"Sc": 10.5, "In": 34.7, "C": 18.2, "S": 23.1}}, "ground_state": {"method": "r²SCAN", "program": "our DFT code", "energy_above_hull_meV_per_atom": 12, "magnetic_order": "none"}, "run_times": {"this_property": ["Our DFT code, r²SCAN single point with Bader charges (8 atoms, 900 k-points): 24 s on 4 vCPUs (AMD EPYC)."]}}